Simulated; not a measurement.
{"formula": "ZnSiN2", "space_group": "Pna2_1", "property": "point defect", "of": {"defect": "Cr on Zn's site"}, "method": {"name": "HSE06 supercell at one k-point, with the atoms relaxed from where r²SCAN left them after a search in PBEsol, and corrected for its size", "program": "VASP 6.6.1, with our DFT code for the band gap and the permittivities, and pydefect 0.10.1 for the correction", "known_error": "Twelve levels of V to Ni in five semiconductors, none an oxide or halide, lay 0.2 eV too near the valence band on average and up to 0.75; those tests had no relaxation in the hybrid."}, "notes": ["Charges from +4 to −2 were calculated, in a supercell of 64 atoms whose images lie 9.6 Å apart. There, at one mean-value k-point, away from Γ, VASP relaxed 53 defect structures with PBEsol, and then, with r²SCAN, the best at each charge that the defect held. A relaxation stops, often at its first step in the second functional, once it is predicted to gain under 4 meV more in the first or 8 meV in the second, and that gain is counted. One that runs out of steps may have up to 50 meV left. The size correction (after Kumagai and Oba) uses a static permittivity of 9.0 to 9.8 by axis.", "Where Cr has a partly filled d or f shell, its levels are less sure, since its starting structures and spins come from semilocal functionals, and a hybrid too can misplace such a shell.", "Only the nearest neighbours are listed, so longer bonds may be left out.", "The remaining notes are on the crystal's structure and ground state.", "The gap in r²SCAN is typically 20 to 30% too narrow, by our tests."], "caution": "Some of these results are doubtful; see the notes after them.", "structure": {"cell": {"a": 5.235, "b": 6.254, "c": 5.022}, "sites": [["Zn", "4a", 0.0836, 0.1245, 0], ["Si", "4a", 0.0727, 0.6251, 0.001], ["N", "4a", 0.0555, 0.5988, 0.3469], ["N", "4a", 0.1077, 0.1519, 0.4055]], "relaxed_in": "r²SCAN", "starting_structure": "a calculated one from the Materials Project"}, "values": {"host_band_gap_eV": 4.83, "stable_charges": [2, 1, 0, -1], "transition_levels": [{"charges": "+2/+1", "above_valence_band_eV": 0.72, "below_conduction_band_eV": 4.11}, {"charges": "+1/0", "above_valence_band_eV": 2.22, "below_conduction_band_eV": 2.61}, {"charges": "0/-1", "above_valence_band_eV": 4.0, "below_conduction_band_eV": 0.83}], "capture_of_a_carrier": {"charge_before": 1, "captures": "electron", "zero_phonon_line_eV": 2.61, "relaxation_energy_eV": 0.75, "mean_phonon_energy_meV": 85, "huang_rhys_factor": 8.8, "classical_barrier_to_nonradiative_capture_eV": 1.14, "emission_peak_if_radiative_eV": 1.86, "emission_width_at_300_K_eV": 0.62}}, "ground_state": {"method": "r²SCAN", "program": "our DFT code", "energy_above_hull_meV_per_atom": 0, "magnetic_order": "none"}, "notes_on_the_results": {"notes": ["VASP then relaxed the perfect cell and eight of the defect's structures in HSE06, on the same lattice. The perfect cell's atoms moved by up to 0.01 Å, which gained 0.01 eV, and the defect's structures were given the same moves beforehand. The valence-band top is the perfect cell's highest level, moved by r²SCAN's step from its k-point to the true top. The gap of 4.83 eV is HSE06's by our DFT code on r²SCAN's structure, less the 0.02 eV by which relaxing narrowed it at the cell's k-point.", "With r²SCAN, VASP also ran the states that are stable or nearly so in a larger supercell, of 160 atoms whose images lie 12.5 Å apart, but at a charge of +3, a carrier that was held in the first cell didn't stay localised there. So they all keep the first cell's energies, of which that state's is less sure than usual.", "As the Fermi level rises through the gap, the defect's charge goes from +2 to +1, then 0, then −1. (+2/+1) lies 0.72 eV above the valence-band top and 4.11 eV below the conduction-band bottom. (+1/0) lies 2.22 eV above the valence-band top and 2.61 eV below the conduction-band bottom. (0/−1) lies 4.00 eV above the valence-band top and 0.83 eV below the conduction-band bottom.", "Counting from the valence-band top, the study from r²SCAN's energies, in HSE06's gap of 4.85 eV on r²SCAN's structure, has (+2/+1) at 1.15 eV; (+1/0) at 2.57 eV; (0/−1) at 3.97 eV.", "At a charge of +2, with two unpaired electrons and 89% of the atoms' spin on one Cr, it has 4 N at 1.89 to 1.94 Å, where Zn had 4 N at 2.03 to 2.06 Å. At a charge of +1, with three unpaired electrons and 95% of the atoms' spin on one Cr, it has 4 N at 1.98 to 2.05 Å, where Zn had 4 N at 2.03 to 2.06 Å. At a charge of 0, with four unpaired electrons and 96% of the atoms' spin on one Cr, it has 4 N at 2.05 to 2.17 Å, where Zn had 4 N at 2.03 to 2.06 Å. At a charge of −1, with five unpaired electrons and 94% of the atoms' spin on one Cr, it has 4 N at 2.13 to 2.19 Å, where Zn had 4 N at 2.03 to 2.06 Å.", "The defect's own relaxation in HSE06 gained 0.10 eV at +4, 0.01 eV at +3, 0.02 eV at +2, 0.01 eV at +1, 0.01 eV at 0, 0.01 eV at −1 and 0.01 eV at −2.", "At a charge of +1 the defect can capture an electron from the conduction-band bottom, which frees 2.61 eV. The atoms then move, by 1.2 amu^½ Å in mass-weighted distance, and give 0.75 eV to phonons, so the emission peaks at 1.86 eV. Of that relaxation, 0.23 eV is the correction for the cell's size, mostly for the ions' polarisation beyond it. The motion and its forces are only those within the cell. By the forces that set off that motion, the phonons' mean energy is 85 meV, and so the Huang–Rhys factor is 8.8. That makes the band 0.60 eV wide at half its height in the cold, and 0.62 eV at 300 K. The two states' parabolas cross 1.1 eV up, which is the classical barrier to capture without light. Any error in HSE06's gap passes into these energies. Stiff modes rule the phonons' mean energy, so the Huang–Rhys factor is a lower bound. This isn't the light of a transition within Cr's own d or f shells, which wasn't calculated. In our one test, HSE06 put the emission of C in GaN 0.6 eV too low.", "HSE06 often makes so wide a gap too narrow, by a few tenths of an eV or, in the widest, by over 2 eV, so levels may lie further from one edge or both than is given, and one just inside the true gap may be missed."]}, "run_times": {"this_property": ["Our DFT code, r²SCAN single point (16 atoms, 72 k-points): 8 s on 4 vCPUs (Intel Xeon 6975P-C).", "Our DFT code, HSE06 single point with band energies (16 atoms, 36 k-points, bands at 8 k-points): 66 s on 16 vCPUs (AMD EPYC).", "Our DFT code, r²SCAN single point with band energies (16 atoms, 108 k-points, bands at 4 k-points): 10 s on 4 vCPUs (AMD EPYC).", "Our DFT code, r²SCAN DFPT Γ-point phonons, permittivity and Born charges with their ground state (16 atoms, 72 k-points, further k-points of its own for the field's response): 4 s on one H100 GPU.", "pydefect, finite-size charge corrections, 61 runs: 1 to 3 s each on 4 vCPUs, summing to 2.3 min.", "Its runs, timed or not, include those on the perfect crystal, and the semilocal search for the defect's structures."]}}